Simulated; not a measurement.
{"formula": "Ba6Zn2Ga", "space_group": "Immm", "property": "relaxed structure and formation energy", "method": {"name": "r²SCAN", "program": "dft", "known_error": "On alloys and other crystals with few anions or none in our tests, it missed measured formation enthalpies by 0.05 eV per atom and volumes by 1.5% on average. Its competing phases and elements may have used any of our builds. Put on one zero, their energies agreed within 0.13 meV per atom in nine of ten, but about one magnetic run in fifty ended in another state."}, "notes": ["A learned potential took the relaxation's first steps, and DFT finished it. No distortion of lower symmetry was looked for, except any that an order of spins or orbitals brings, so the crystal may be unstable against one.", "The hull is built from a list of measured and predicted phases of these elements, in the same method. Most of those were relaxed by a learned potential and then loosely by DFT, which in a few left the potential's cell as it was.", "The states at the Fermi level are averaged over about 0.1 eV.", "A label such as Ba1 counts that element's sites, in the structure's order.", "The formation energy is relative to bcc Ba, hcp Zn and α-Ga.", "r²SCAN can give a metal moments that are too large, or that the real one lacks, and can choose the wrong order."], "values": {"formation_energy_eV_per_atom": -0.163, "energy_above_hull_meV_per_atom": 50, "cohesive_energy_eV_per_atom": 2.16, "band_gap_eV": 0.0, "states_at_fermi_level_per_eV_per_atom": 0.83, "unenhanced_sommerfeld_coefficient_mJ_per_K2_per_mol_of_atoms": 1.96, "density_g_per_cm3": 4.35, "volume_Å3_per_atom": 43.46, "magnetic_order": "ferromagnetic", "kind_of_order_is_decided_in_this_method": true, "net_moment_μB_per_formula_unit": 0.6, "dimensions_of_bonding": 3, "is_polar": false, "nearest_neighbours_Å": {"Zn–Zn": 2.45, "Ba–Zn": 3.44, "Ba–Ga": 3.55}, "neighbours": {"Ba1": "2 Zn at 3.49 and 4.19 Å, 2 Ga at 3.56 and 3.64 Å and 9 Ba at 4.18 to 4.52 Å", "Ba2": "3 Zn (1 at 3.50 and 2 at 3.56 Å), 1 Ga at 3.55 Å and 9 Ba at 4.00 to 4.46 Å", "Ba3": "3 Zn (1 at 3.44 and 2 at 3.50 Å), 10 Ba at 3.84 to 4.52 Å and 1 Ga at 4.00 Å", "Zn1": "1 Zn at 2.45 Å and 8 Ba (2 at 3.44, 4 at 3.56 and 2 at 4.19 Å)", "Zn2": "8 Ba (2 at 3.49 and 6 at 3.50 Å)", "Ga1": "8 Ba (4 at 3.56 and 4 at 4.00 Å)", "Ga2": "8 Ba (4 at 3.55 and 4 at 3.64 Å)"}, "shortest_distances_of_other_pairs_Å": {"Zn–Ga": 3.91}, "lowest_mixture_of_other_formulas": [{"formula": "Ba2Zn", "space_group": "I4/mmm", "share_of_atoms": 0.667, "formation_energy_eV_per_atom": -0.149, "structure_is_from": "the Materials Project"}, {"formula": "Ba8Ga7", "space_group": "P2_13", "share_of_atoms": 0.238, "formation_energy_eV_per_atom": -0.468, "structure_is_from": "the Materials Project"}, {"formula": "Ba", "share_of_atoms": 0.095}], "energy_above_that_mixture_meV_per_atom": 48}, "structure": {"cell": {"a": 11.222, "b": 11.733, "c": 11.882}, "sites": [["Ba", "8l", 0, 0.2543, 0.3241], ["Ba", "8m", 0.261, 0, 0.3319], ["Ba", "8n", 0.1875, 0.1636, 0], ["Zn", "4g", 0, 0.3954, 0], ["Zn", "4i", 0, 0, 0.1713], ["Ga", "2b", 0, 0.5, 0.5], ["Ga", "2c", 0.5, 0.5, 0]], "relaxed_in": "r²SCAN", "before_relaxation": {"source": "a calculated one from the Alexandria database", "space_group": "Immm", "cell": {"a": 11.223, "b": 11.667, "c": 11.865}, "sites": [["Ba", "8l", 0, 0.2544, 0.3184], ["Ba", "8m", 0.2597, 0, 0.3301], ["Ba", "8n", 0.1991, 0.166, 0], ["Zn", "4g", 0, 0.3907, 0], ["Zn", "4i", 0, 0, 0.1594], ["Ga", "2b", 0, 0.5, 0.5], ["Ga", "2c", 0.5, 0.5, 0]]}}, "notes_on_the_results": {"notes": ["The crystal lies 50 meV per atom above another structure of this formula, one from Alexandria in space group Fmmm. That structure has a formation energy of −0.213 eV per atom and 43.9 Å³ per atom, and is listed with 9 atoms in its primitive cell. On its own mesh of k-points, that structure's gap is zero in r²SCAN."]}, "run_times": {"relaxation_and_ground_state": ["The learned potential PET-MAD, first guess at the structure, which DFT may not use (18 atoms): 11 s on 4 vCPUs (Intel Xeon).", "r²SCAN single point, 2 runs (18 atoms): 29 s (45 k-points, light settings) and 97 s (16 k-points, spin-polarised) on 4 vCPUs (Intel Xeon).", "r²SCAN single point, 12 runs (spin-polarised): from 32 s (18 atoms, 45 k-points, light settings) to 7.3 min (72 atoms, 6 k-points) on 16 vCPUs (Intel Xeon), summing to 28 min.", "r²SCAN relaxation, 10 runs (spin-polarised): from 1.8 min (18 atoms, 108 k-points, 2 steps) to 39 min (72 atoms, 16 k-points, 6 steps) on 16 vCPUs (Intel Xeon), summing to 2.5 h.", "r²SCAN single point with band energies (18 atoms, 108 k-points, bands at 51 k-points, spin-polarised): 2.7 min on 16 vCPUs (Intel Xeon).", "Together these used 49 vCPU-hours."]}}